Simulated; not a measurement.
{"formula": "Mg2TiO4", "space_group": "Fd-3m", "property": "surface energy and band edges", "of": {"face": "(1 0 0)", "termination": "half a plane of Mg2O4, with Ti at 1.06 Å beneath it as cut"}, "method": {"name": "r²SCAN on a slab, with HSE06 for the band edges that are marked so", "program": "dft", "known_error": "In our tests on ten faces, ionisation energies were on average 0.4 eV off in HSE06 and 0.8 in r²SCAN, and up to 1.1 and 1.7 too low (MgO), and seven faces' affinities 0.3 and 0.4 eV off on average, and up to 0.9 and 1.2; the surface energy is untested."}, "notes": ["The band edges are the crystal's own, and leave out the face's states in the gap.", "The cut leaves half of one plane on each side, and a face that ends in a whole plane can have very different values.", "The cut breaks 28.5 Mg–O (2.08 Å) bonds per nm², for the two new faces together.", "The slab is bare and stoichiometric. A learned potential (PET-OMat) chose its cut and starting positions, from which r²SCAN relaxed it, with its middle held. A reconstruction may have been missed.", "The remaining notes are on the crystal's structure and ground state.", "In a wide-gap oxide of Ti, V, Nb, Ta, Mo or W, the gap in r²SCAN is typically 0 to 15% below the measured edge of absorption, by our tests."], "caution": "Some of these results are doubtful; see the notes after them.", "structure": {"origin_choice": 2, "cell": {"a": 8.378}, "sites": [["Mg", "16c", 0, 0, 0], ["Ti", "8b", 0.375, 0.375, 0.375], ["O", "32e", 0.2482, 0.2482, 0.2482]], "relaxed_in": "r²SCAN", "starting_structure": "a calculated one from the Open Quantum Materials Database", "slab": {"atoms": 70, "thickness_A": 20.9, "surface_cell": {"a": 5.92, "b": 5.92, "gamma": 90.0}}}, "values": {"surface_energy_J_per_m2": 1.54, "ionisation_energy_eV": 9.23, "electron_affinity_eV": 4.23, "ionisation_energy_hse06_eV": 10.08, "electron_affinity_hse06_eV": 3.78, "gap_at_face_eV": 3.45, "filled_surface_states_above_valence_top_eV": 1.33, "empty_surface_states_below_conduction_bottom_eV": 0.21, "tensile_surface_stress_averaged_over_directions_N_per_m": -1.1, "outer_atoms_move_out_from_slab_middle_A": {"Mg": -0.47, "O": 0.19}}, "ground_state": {"method": "r²SCAN", "program": "dft", "energy_above_hull_meV_per_atom": 0, "magnetic_order": "none"}, "notes_on_the_results": {"notes": ["Relaxing moves Mg atoms by up to 1.5 Å, so the values are of a face that has rearranged, and may no longer end as it was cut."]}, "run_times": {"this_property": ["The learned potential PET-OMat, first guess at the structure, which DFT may not use (14 atoms): 10 s on 4 vCPUs (AMD EPYC).", "The learned potential PET-OMat, screening and relaxations of candidate slabs, 3 runs (at most 128 atoms): from 4.4 min (1 face) to 14 min (8 faces) on 16 vCPUs, summing to 22 min.", "r²SCAN relaxation in a fixed cell, 6 runs (cell with vacuum): from 13 s (42 atoms, 9 k-points, 4 steps) to 79 s (168 atoms, 3 k-points, 6 steps) on 16 vCPUs (AMD EPYC), summing to 4.2 min.", "r²SCAN single point, 4 runs: from 9 s (14 atoms, 96 k-points) to 47 s (42 atoms, 16 k-points, cell with vacuum) on 4 vCPUs (AMD EPYC), summing to 1.7 min.", "r²SCAN single point, 8 runs: from 14 s (28 atoms, 72 k-points) to 1.8 min (168 atoms, 8 k-points, cell with vacuum) on 16 vCPUs (AMD EPYC), summing to 5.8 min.", "r²SCAN single point with band energies, 3 runs (cell with vacuum): from 68 s (70 atoms, 16 k-points, bands at 28 k-points) to 4.8 min (168 atoms, 8 k-points, bands at 18 k-points) on 16 vCPUs (AMD EPYC), summing to 8.2 min.", "r²SCAN single point with band energies (14 atoms, 4×4×4 k-mesh, bands at 1 k-point): 5 s on 4 vCPUs (AMD EPYC).", "HSE06 single point with band energies (14 atoms, 4×4×4 k-mesh, bands at 1 k-point): 15 s on 16 vCPUs (AMD EPYC).", "HSE06 single point, 3 runs (cell with vacuum): from 46 s (42 atoms, 9 k-points) to 3.9 min (112 atoms, 3 k-points) on 16 vCPUs (AMD EPYC), summing to 7.3 min.", "Together these used 13 vCPU-hours.", "These runs were for 3 cuts of its faces together."]}}